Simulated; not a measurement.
{"formula": "BaSr3Sb2O", "space_group": "I4mm", "property": "phonon spectrum", "method": {"name": "harmonic phonons by finite displacements in r²SCAN+rVV10", "program": "The DFT code for the forces and phonopy 4.13 for the interpolation, with our own scripts for the force constants and sums", "known_error": "In our tests of r²SCAN on insulators without moments, the highest optical frequency at Γ, without any longitudinal shift, was typically 1.3% from the measured one (91 crystals) and the entropy at 298 K 1.2% (62), with nine in ten within about 6 and 4%, but one soft polar mode was 30% too low."}, "notes": ["The force constants are from frozen waves at 10 distinct wavevectors, on a superlattice that is at least 14 Å across.", "The LO–TO splitting is from Born charges and ε∞ found by perturbation theory with r²SCAN.", "The optical frequencies at Γ are without the shift of the longitudinal modes.", "The sums over the modes are given whether or not the crystal survives to each temperature, and leave out anharmonicity and thermal expansion.", "An instability between the calculated wavevectors could be missed, as could a weak one to a uniform strain.", "The Debye temperature is that of a Debye spectrum with the same mean frequency, and can lie far from the usual one, which rests on the sound waves.", "The dispersion's lines are in the reciprocal axes of the conventional cell, and run from Γ up to the wave that doubles the primitive cell. A point with * is interpolated, which is least sure for the lowest branches, and can make a real mode imaginary. At ζ = 0 the longitudinal modes have their shift for that direction.", "Wavevectors q are in the reciprocal axes of the conventional cell.", "The values leave out spin–orbit coupling.", "The remaining notes are on the crystal's structure and ground state.", "Without spin–orbit coupling, a narrow gap in r²SCAN+rVV10 of a compound of Sb, Te, Hg or Tl can be too wide as well as too narrow.", "With spin–orbit coupling a gap in r²SCAN+rVV10 is usually too narrow, so it needn't be nearer the real one than the gap without."], "structure": {"cell": {"a": 5, "c": 17.686}, "sites": [["Ba", "2a", 0, 0, 0], ["Sr", "2a", 0, 0, 0.3366], ["Sr", "4b", 0, 0.5, 0.1767], ["Sb", "2a", 0, 0, 0.5397], ["Sb", "2a", 0, 0, 0.8085], ["O", "2a", 0, 0, 0.1905]], "relaxed_in": "r²SCAN+rVV10", "starting_structure": "a calculated one, made by putting other elements into a structure from the Materials Project or the Crystallography Open Database and relaxing it with the learned potential PET-OMat"}, "values": {"has_imaginary_modes": false, "highest_frequency_cm-1": 377, "optical_frequencies_at_gamma_cm-1": [61, 61, 87, 87, 87, 95, 99, 99, 103, 103, 104, 126, 139, 158, 158, 250, 281, 281], "highest_longitudinal_frequency_at_gamma_cm-1": 320, "frequencies_at_zone_boundary_cm-1": {"q = (0, 0, 1)": [30, 30, 52, 52, 60, 73, 91, 91, 95, 96, 96, 103, 103, 110, 136, 149, 159, 159, 281, 282, 282], "q = (1/2, 1/2, 0)": [60, 65, 66, 69, 75, 81, 89, 89, 90, 100, 102, 104, 105, 118, 124, 126, 170, 211, 221, 364, 365], "q = (1/2, 0, 1/2)": [60, 65, 68, 71, 77, 79, 89, 89, 90, 103, 108, 117, 125, 128, 133, 134, 143, 175, 221, 287, 377]}, "dispersion_cm-1": {"(ζ, 0, 0)": {"ζ = 0": [0, 0, 0, 61, 61, 87, 87, 89, 95, 99, 100, 103, 104, 126, 128, 139, 158, 163, 250, 281, 320], "ζ = 1/4*": [37, 42, 63, 66, 68, 80, 86, 87, 96, 97, 109, 109, 114, 121, 135, 140, 150, 167, 234, 284, 351], "ζ = 1/2": [60, 65, 68, 72, 77, 79, 88, 89, 90, 103, 108, 121, 124, 125, 134, 134, 143, 175, 221, 287, 377], "ζ = 3/4*": [43, 51, 56, 61, 74, 88, 88, 90, 93, 94, 98, 109, 116, 124, 134, 139, 150, 166, 244, 285, 342], "ζ = 1": [30, 30, 52, 52, 60, 73, 91, 91, 95, 96, 96, 103, 103, 110, 136, 149, 159, 159, 281, 282, 282]}, "(ζ, ζ, 0)": {"ζ = 0": [0, 0, 0, 61, 61, 87, 87, 89, 95, 99, 100, 103, 104, 126, 128, 139, 158, 163, 250, 281, 320], "ζ = 1/8*": [25, 28, 48, 65, 65, 82, 86, 90, 97, 99, 103, 107, 108, 122, 133, 138, 152, 168, 240, 295, 329], "ζ = 1/4": [49, 49, 67, 72, 79, 80, 88, 90, 95, 96, 104, 108, 117, 119, 132, 134, 151, 183, 224, 325, 346], "ζ = 3/8*": [62, 62, 67, 75, 75, 80, 89, 90, 93, 101, 103, 104, 109, 118, 123, 128, 165, 202, 219, 353, 360], "ζ = 1/2": [60, 65, 66, 69, 75, 81, 89, 89, 90, 100, 102, 104, 105, 118, 124, 126, 170, 211, 221, 364, 365]}, "(0, 0, ζ)": {"ζ = 0": [0, 0, 0, 61, 61, 87, 87, 92, 95, 99, 99, 103, 103, 112, 139, 148, 158, 158, 281, 281, 285], "ζ = 1/4*": [10, 10, 18, 60, 60, 87, 87, 91, 95, 98, 98, 103, 103, 111, 139, 148, 158, 158, 281, 281, 284], "ζ = 1/2": [19, 19, 35, 57, 57, 87, 89, 89, 95, 98, 98, 103, 103, 109, 138, 148, 159, 159, 282, 282, 283], "ζ = 3/4*": [27, 27, 50, 54, 54, 80, 90, 90, 95, 96, 96, 103, 103, 109, 137, 149, 159, 159, 281, 282, 282], "ζ = 1": [30, 30, 52, 52, 60, 73, 91, 91, 95, 96, 96, 103, 103, 110, 136, 149, 159, 159, 281, 282, 282]}}, "density_of_states": {"bin_width_cm-1": 20, "percent_of_modes": [0, 2, 6, 17, 22, 17, 12, 5, 3, 2, 1, 3, 1, 0, 2, 1, 2, 2, 3]}, "mean_frequency_cm-1": 129, "mean_frequency_by_element_cm-1": {"Ba": 79, "Sr": 115, "Sb": 95, "O": 288}, "debye_temperature_of_the_mean_frequency_K": 247, "widest_gap_cm-1": 8, "branch_groups": [{"branches": 18, "range_cm-1": [0, 211], "kinetic_energy_percent": {"Sr": 49, "Sb": 33, "Ba": 17}}, {"branches": 3, "range_cm-1": [219, 377], "kinetic_energy_percent": {"O": 94}}], "zero_point_energy_meV_per_atom": 24.0, "vibrational_free_energy_meV_per_atom": {"50 K": 23, "100 K": 17, "200 K": -9, "298 K": -46, "600 K": -204, "1000 K": -473}, "vibrational_entropy_J_per_K_mol_atoms": {"50 K": 6.4, "100 K": 17.0, "200 K": 31.7, "298 K": 41.0, "600 K": 58.1, "1000 K": 70.7}, "isochoric_heat_capacity_J_per_K_mol_atoms": {"50 K": 11.5, "100 K": 18.8, "200 K": 22.8, "298 K": 23.9, "600 K": 24.7, "1000 K": 24.8}, "isochoric_specific_heat_at_298_K_J_per_g_K": 0.254, "mean_on_site_force_constant_N_per_m": {"Ba": 57, "Sr": 78, "Sb": 69, "O": 83}, "rms_displacement_along_one_axis_at_298_K_Å": {"Ba": 0.11, "Sr": 0.103, "Sb": 0.098, "O": 0.106}, "rms_displacement_along_one_axis_at_0_K_Å": {"Ba": 0.042, "Sr": 0.044, "Sb": 0.04, "O": 0.065}, "rms_displacement_by_axis_at_298_K_Å": {"Ba": {"c": 0.11, "perpendicular to c": 0.109}, "Sr": {"c": 0.108, "perpendicular to c": 0.1}, "Sb": {"c": 0.096, "perpendicular to c": 0.098}, "O": {"c": 0.135, "perpendicular to c": 0.089}}}, "ground_state": {"method": "r²SCAN+rVV10", "program": "dft", "energy_above_hull_meV_per_atom": 0, "magnetic_order": "none"}, "notes_on_the_results": {"notes": ["The zone's boundary is listed only where a wave doubles the cell. The softest mode there has 41% of its kinetic energy on Sb, 39% on Sr and 18% on Ba, and moves the atoms mostly perpendicular to c."]}, "run_times": {"this_property": ["r²SCAN+rVV10 single point (7 atoms, 256 k-points): 31 s on 4 vCPUs (Intel Xeon).", "r²SCAN+rVV10 single point, 83 runs: from 9 s (7 atoms, 256 k-points) to 2.5 min (28 atoms, 64 k-points) on 16 vCPUs, summing to 78 min.", "r²SCAN DFPT permittivity and Born charges with their ground state (7 atoms, 100 k-points, further k-points of its own for the field's response): 35 s on 16 vCPUs (AMD EPYC).", "phonopy, phonon spectrum and thermal properties from given force constants (7 atoms): 2 s on 4 vCPUs (AMD EPYC).", "phonopy, phonon density of states from given force constants (7 atoms): 2 s on 4 vCPUs (AMD EPYC).", "phonopy, phonon dispersion from given force constants (7 atoms): 1 s on 4 vCPUs (AMD EPYC).", "Together these used 21 vCPU-hours."]}}